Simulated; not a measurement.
{"formula": "La2NiIrGa", "space_group": "P4/nmm", "property": "optical response and colour of a metal", "method": {"name": "r²SCAN", "program": "dft", "known_error": "In our tests on 21 metals, its reflectance near 633 nm missed the measured one by 4 percentage points in the median, but by 19 to 28 in copper, TiN and AuAl₂, and in an earlier test by 38 in VN."}, "notes": ["The spectrum is that of independent particles, without local fields or spin–orbit coupling. The free electrons' damping isn't calculated, but taken as 0.1 eV. The transitions between bands are smeared by 0.1 eV, and their lifetimes, which would smooth peaks and dips, are left out.", "A reflectance is a flat surface's at normal incidence, and the colour is that of its mirror reflection in daylight. They and ε are means over polarisations. The film is free-standing and has that mean ε, and the sunlight is AM1.5G. The sphere is far smaller than the wavelength, and a value for a range is a mean over photon energy.", "r²SCAN misplaces the f levels of La, so the transitions from or to them are unreliable.", "The lowest plasmon is taken as the first energy at which ε₁ rises through zero with an ε₂ under 2, or under 5 if that zero is sharp. The strongest peak of energy loss can lie far higher. Over 8 eV ε₁ often grazes zero, so the plasmon can be many eV wide, and another zero could have counted. Its energy hasn't been tested against measurement."], "values": {"unscreened_plasma_energy_of_free_electrons_eV": 3.12, "least_unscreened_plasma_energy_over_polarisations_eV": 1.77, "polarisation_of_plasmon_and_onset": "across c", "lowest_plasmon_eV": 11.2, "interband_onset_eV": null, "reflectance_percent": {"450 nm": 49, "550 nm": 52, "633 nm": 56, "650 nm": 57}, "permittivity_at_633_nm": {"ε1": -1.4, "ε2": 21}, "interband_ε2": {"0.5 eV": 46, "0.75 eV": 32, "1 eV": 22, "1.25 eV": 22, "1.5 eV": 25, "2 eV": 19, "3 eV": 14, "5 eV": 6.7}, "plasmonic_quality_−ε1/ε2_at_633_nm": 0.07, "colour_CIELAB": {"L*": 77, "a*": 2, "b*": 3, "C*": 3}, "sunlight_absorbed_by_an_opaque_piece_percent": 46, "daylight_through_a_10_nm_film_percent": 25, "width_of_hyperbolic_range_eV": 0.0, "absorption_of_a_small_sphere_in_water_um2_per_um3": {"400 to 700 nm": 15, "700 to 1350 nm": 5.1}, "mean_interband_ε2_from_800_to_2500_nm": 27}, "structure": {"origin_choice": 2, "cell": {"a": 4.211, "c": 13.308}, "sites": [["La", "2c", 0.25, 0.25, 0.176], ["La", "2c", 0.25, 0.25, 0.6038], ["Ni", "2a", 0.75, 0.25, 0], ["Ir", "2c", 0.25, 0.25, 0.3813], ["Ga", "2c", 0.25, 0.25, 0.9128]], "relaxed_in": "r²SCAN", "starting_structure": "a calculated one from the Alexandria database"}, "ground_state": {"method": "r²SCAN", "program": "dft", "energy_above_hull_meV_per_atom": 51, "magnetic_order": "none"}, "notes_on_the_results": {"notes": ["The free electrons' plasma energy is 3.12 eV (3.6 across c and 1.8 along c). The plasmon is given for light polarised across c, where the crystal conducts best. That polarisation's ε₁ first rises through zero at 1.01 eV, but with an ε₂ of 22 that is too damped to count as a plasmon. The lowest zero that is sharp, or has little loss, is the plasmon at 11.20 eV.", "Up to 8 eV, the mean ε₂ of the transitions between bands has a local peak of 5.7 at 6.7 eV. For light polarised across c, the ε₂ of the transitions between bands is already over 1 at 0.3 eV, the lowest energy that is looked at, so no onset is given. A clear window, in which it stays under 1 just above the plasmon, is looked for only where the plasmon lies under 5 eV.", "At 633 nm, by axis, ε is −5.5 + 21i across c and 6.9 + 19i along c. Depending on the polarisation, it reflects 60% across c and 49% along c, a contrast of 11 points.", "The absorption of a small sphere of it in water has no strong, clear peak between 0.5 and 5 eV, but rises to 75 μm² per μm³ by 5 eV. The sphere's plasmon needs ε₁ near −3.5 and a small ε₂.", "From 1.76 eV to 3.73 eV, ε₁ is negative for one polarisation and positive for another, and that is the widest of several such stretches. But to count as hyperbolic it has to be larger in size than ε₂ in both, and no such range is 0.05 eV wide. Within that stretch it comes nearest at 1.96 eV, where ε is −5.5 + 21i across c and 6.9 + 19i along c."]}, "run_times": {"this_property": ["r²SCAN single point with independent-particle optics (10 atoms, 256 k-points, 128-point k-mesh for the optics, 207 bands, k·p interpolation between the k-points): 2.4 min on 4 vCPUs (Intel Xeon)."]}}